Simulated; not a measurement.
{"formula": "LaRhO3", "space_group": "Pnma", "property": "an insulator's gap by GW with its levels iterated, and r²SCAN's screening held", "method": {"name": "evGW₀, starting from the crystal as relaxed in r²SCAN", "program": "VASP 6.6.1; our DFT code", "as_run": ["evGW₀, by VASP on top of our DFT code's G₀W₀, on the structure that r²SCAN relaxed in our DFT code, without spin–orbit coupling or phonons. The levels in G are iterated, while the orbitals and the screening stay r²SCAN's."], "by_quantity": ["band gap, least direct gap: evGW₀"], "in_general": "The quasiparticle levels are put back into the Green's function until they reproduce themselves, while the orbitals and the screening stay r²SCAN's. That suits s and p semiconductors, and fails where r²SCAN's bands are poor. Spin–orbit coupling and phonons are left out. On nine simple solids it missed measured gaps, with phonons' effect removed, by 0.1 eV on average and 0.4 at worst. Our DFT code calculates the first step and VASP the further cycles. Our own scripts extrapolate the first step in plane waves and k-points, add the cycles' change, and interpolate onto denser bands."}, "notes": ["evGW₀, by VASP on top of our DFT code's G₀W₀, on the structure that r²SCAN relaxed in our DFT code, without spin–orbit coupling or phonons. The levels in G are iterated, while the orbitals and the screening stay r²SCAN's."], "values": {"band_gap_by_evGW₀_in_eV": 1.8, "least_direct_gap_by_evGW₀_in_eV": 1.8}, "structure": {"cell": {"a": 5.751, "b": 7.904, "c": 5.516}, "sites": [["La", "4c", 0.0616, 0.25, 0.4843], ["Rh", "4a", 0, 0, 0], ["O", "4c", 0.4759, 0.25, 0.5966], ["O", "8d", 0.2004, 0.5493, 0.6951]], "relaxed_in": "r²SCAN", "starting_structure": "a measured one from the Crystallography Open Database"}, "notes_on_the_results": {"notes": ["Band gap by evGW₀: 1.80 eV, direct, at Γ. Other k-points, in another valley or along a flat band, lie so near an edge in energy that whether the gap is direct is too close to tell. Taken at face value, the conduction band is 0.02 eV higher at the zone-boundary point k = (0, 0.5, 0) than at Γ. Here k is in the reciprocal axes of the conventional cell.", "Between the two edge states r²SCAN gives a gap of 0.84 eV, one step of GW from it gives 1.62 and evGW₀ gives 1.80.", "One step keeps only the share Z of the correction, 0.70 at the top and 0.71 at the bottom, and iterating the levels restores part of the rest.", "Convergence: the first step is our DFT code's, extrapolated in its k-mesh and basis, with a remainder that is fitted to higher cutoffs in small cells. What the cycles add to it is VASP's, on 8 k-points with the screening cut off at 100 eV. The numerical error is about ±0.08 eV, its largest part from the first step's extrapolations."], "on_the_method": {"caveats": ["The numerical error is about ±0.08 eV, its largest part from the first step's extrapolations."], "uncertainty_of_the_calculation": {"band gap": "0.08 eV"}}}, "run_times": {"this_calculation": ["Our DFT code, G₀W₀@r²SCAN quasiparticle energies with their ground state, 2 runs (20 atoms): 47 s (2 k-points, 2,479 bands, 260 eV screening cutoff) and 62 s (32 k-points, 661 bands, 100 eV screening cutoff) on 16 vCPUs (AMD EPYC).", "Our DFT code, G₀W₀@r²SCAN quasiparticle energies with their ground state (20 atoms, 64 k-points, 661 bands, 100 eV screening cutoff): 85 s on 60 vCPUs (AMD EPYC).", "Our DFT code, G₀W₀@r²SCAN quasiparticle energies with their ground state, 3 runs (20 atoms, 2 k-points): from 21 s (661 bands, 100 eV screening cutoff) to 65 s (1,299 bands, 165 eV screening cutoff) on 4 vCPUs (Intel Xeon), summing to 2.0 min.", "Our DFT code, r²SCAN single point with band energies (20 atoms, 96 k-points, bands at 16 k-points): 14 s on 4 vCPUs (AMD EPYC)."]}}